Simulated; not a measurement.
{"property": "segregation of a dopant, solute or vacancy to a planar fault", "host": "Ag", "host_structure": "fcc", "fault": "intrinsic stacking fault on (1 1 1)", "guest": "Be on a site of Ag", "series": ["Guests on sites of Ag at the intrinsic stacking fault on (1 1 1) in fcc Ag"], "definition": "A segregation energy is that of the cell with the guest at a site, less that with it at the reference, 13.1 Å from the fault's middle. A negative one means that the fault binds the guest.", "method": "r²SCAN in VASP 6.6.1, with plane waves and PAW, in a fixed periodic cell of 132 sites, in which the faults lie 26 Å apart and the guest 10.1 Å from its images. The learned potential PET-MAD, which knows no charge, relaxed 15 starts, with the guest or its neighbours pushed off each site. r²SCAN relaxed every atom, from each ideal site, with no shake to break a start's symmetry. It took the PAW files Ag and Be, and our own optimiser moved the atoms. Any Bader charges are critic2's, on VASP's grid, and any moments are within the PAW spheres. The plane waves had a cutoff of 350 eV, with Gaussian smearing of 0.2 eV, and energies are taken to zero width. It was relaxed on 4×4×1 k-points, and its energy is on 6×6×2. Each final structure was run with and without spin, on the coarser mesh, and the lower state kept. PBEsol and RPBE repeated the main sites as single points on r²SCAN's structures, at 350 and 350 eV. The structures were scaled by 0.987 for PBEsol and 1.026 for RPBE, which brings the pure host to that functional's own volume. There is no spin–orbit coupling, and no vibration or temperature. Neighbours are listed out to 3.54 Å, or to 1.22 times the nearest one's distance if that is more. The clean fault's and the perfect crystal's values are from smaller cells, with their own meshes and cutoffs.", "known_errors": "No segregation energy has been checked directly. The changes that they imply in an intrinsic fault's energy missed their check against four measured alloys of Cu and Ag, with 5 to 10% of solute: all fell, as measured, but the median error was 75% (8 mJ/m²), and the three of Cu fell too far. Wider or longer cells, or denser k-meshes, moved the energies of ten substitutional solutes in nonmagnetic elemental metals by 0.005 eV (5%) on average, and at most by 0.02. Larger cells weren't tried in compounds. A search with three times the starts and no symmetry changed one of 13 cases drawn at random, none of them an interstitial, by over 0.01 eV. That was Ni in TiN, by 0.06, which can leave its site in several directions. A metal's expansion is an estimate, corrected by the finer mesh's stress and a guessed stiffness, and can differ by 0.05 Å from its relaxed structure's. Any checks and tests that are quoted were made in another program, our DFT code, on like cells. On six nonmagnetic solutes in metals, the two programs' segregation energies differed on average by 0.005 eV (6%) in r²SCAN, and 0.006 (9%) in PBEsol and RPBE.", "segregation_energy_on_the_site_nearest_the_fault's_middle_eV": {"r2SCAN": -0.005, "PBEsol": -0.016, "RPBE": -0.002}, "agreement": "A method is within 0.01 of zero, so the sign is unsure. They span 0.014, or 183% of their mean size.", "sites": [{"height_ang": -1.19, "segregation_energy_eV": {"r2SCAN": -0.005, "PBEsol": -0.016, "RPBE": -0.002}, "r2SCAN": {"without_the_guest": {"stacking": "hexagonal", "neighbours_ang": "9 Ag at 2.905, 3 Ag at 2.912"}, "neighbours_ang": "3 Ag at 2.832, 9 Ag at 2.842", "move_off_the_site_ang": 0.0, "bader_charge_e": 0.8, "segregation_on_the_coarser_mesh_eV": -0.007}}, {"height_ang": -3.57, "segregation_energy_eV": {"r2SCAN": 0.007, "PBEsol": -0.002, "RPBE": 0.007}, "r2SCAN": {"without_the_guest": {"stacking": "cubic", "neighbours_ang": "12 Ag at 2.905"}, "neighbours_ang": "3 Ag at 2.833, 9 Ag at 2.843", "move_off_the_site_ang": 0.0, "bader_charge_e": 0.8, "segregation_on_the_coarser_mesh_eV": 0.005}}, {"height_ang": -5.94, "segregation_energy_eV": {"r2SCAN": 0.003}, "r2SCAN": {"without_the_guest": {"stacking": "cubic", "neighbours_ang": "12 Ag at 2.904"}, "neighbours_ang": "6 Ag at 2.831, 6 Ag at 2.843", "move_off_the_site_ang": 0.0, "bader_charge_e": 0.8, "segregation_on_the_coarser_mesh_eV": 0.001}}, {"height_ang": -10.68, "segregation_energy_eV": {"r2SCAN": 0.0}, "r2SCAN": {"without_the_guest": {"stacking": "cubic", "neighbours_ang": "12 Ag at 2.904"}, "neighbours_ang": "6 Ag at 2.832, 6 Ag at 2.843", "move_off_the_site_ang": 0.0, "bader_charge_e": 0.8, "segregation_on_the_coarser_mesh_eV": 0.0}}, {"height_ang": -13.05, "role": "the reference", "stands_at_eV": 0.0, "r2SCAN": {"without_the_guest": {"stacking": "cubic", "neighbours_ang": "12 Ag at 2.904"}, "neighbours_ang": "6 Ag at 2.833, 6 Ag at 2.844", "move_off_the_site_ang": 0.0, "bader_charge_e": 0.8}}], "change_in_the_fault's_energy_for_each_percent_of_those_sites_mJ_per_m2": {"about": "It's an estimate for dilute guests spread at random, with no segregation. One part sums the energies on the 6 atomic planes of Ag nearest the fault, and is uncertain by about 0.7, from the reference alone. The other is from the clean fault's energies in our DFT code under biaxial strains of ±2%, as each per cent changes the lattice by −0.131%, taken as alike along all axes.", "r2SCAN": -0.1, "its_parts": {"from_the_sites": 0.2, "from_the_lattice": -0.3}}, "relaxation_volume_at_the_reference_from_the_cell's_pressure_r2SCAN_ang3": -6.8, "clean_fault_r2SCAN": {"energy_mJ_per_m2": 19.3, "expansion_along_the_normal_ang": 0.02, "volume_for_each_site_ang3": 17.33}, "perfect_crystal_r2SCAN": {"space_group": "Fm-3m (225)", "unstrained_cell_to_which_the_indices_refer": {"a_ang": 4.106, "b_ang": 4.106, "c_ang": 4.106, "alpha": 90.0, "beta": 90.0, "gamma": 90.0}, "bulk_modulus_at_fixed_shape_and_sites_GPa": 103}, "structures_r2SCAN": {"about": "The atoms are those nearest the guest, in Å from it, with z along the fault's normal.", "cell_ang": [[8.711, -5.029, 0.0], [0.0, 10.058, 0.0], [0.0, 0.0, 26.105]], "at_a_height_of_-1.19_ang": ["Be 0.000 0.000 0.000", "Ag 1.419 0.819 -2.310", "Ag 0.000 -1.638 -2.310", "Ag -1.419 0.819 -2.310", "Ag 1.420 0.820 2.317", "Ag 0.000 -1.640 2.317", "Ag -1.420 0.820 2.317", "Ag 1.413 2.467 0.001", "Ag 2.843 -0.010 0.001", "Ag -1.430 -2.457 0.001", "Ag 1.430 -2.457 0.001", "Ag -2.843 -0.010 0.001", "Ag -1.413 2.467 0.001", "Ag -2.916 -1.683 -2.375", "Ag 2.916 -1.683 -2.375", "Ag 0.000 3.367 -2.375", "Ag -2.914 -1.682 2.380", "Ag 2.914 -1.682 2.380", "Ag 0.000 3.365 2.380", "Ag 0.000 0.000 4.736", "Ag -1.449 -0.836 -4.724", "Ag 0.000 1.673 -4.724", "Ag 1.449 -0.836 -4.724", "Ag 2.893 3.348 -2.364", "Ag 4.346 0.831 -2.364", "Ag -1.453 -4.179 -2.364", "Ag 1.453 -4.179 -2.364", "Ag -4.346 0.831 -2.364", "Ag -2.893 3.348 -2.364", "Ag 2.895 3.347 2.370"], "at_the_reference": ["Be 0.000 0.000 0.000", "Ag 1.418 0.819 -2.311", "Ag -1.418 -0.819 2.311", "Ag 1.418 -0.819 2.311", "Ag 0.000 -1.638 -2.311", "Ag 0.000 1.638 2.311", "Ag -1.418 0.819 -2.311", "Ag 1.422 2.463 0.000", "Ag 2.844 0.000 0.000", "Ag -1.422 -2.463 0.000", "Ag 1.422 -2.463 0.000", "Ag -2.844 0.000 0.000", "Ag -1.422 2.463 0.000", "Ag 2.913 1.682 2.371", "Ag -2.913 -1.682 -2.371", "Ag 0.000 -3.363 2.371", "Ag 2.913 -1.682 -2.371", "Ag -2.913 1.682 2.371", "Ag 0.000 3.363 -2.371", "Ag 1.449 0.837 4.722", "Ag -1.449 -0.837 -4.722", "Ag 0.000 -1.673 4.722", "Ag 1.449 -0.837 -4.722", "Ag -1.449 0.837 4.722", "Ag 0.000 1.673 -4.722", "Ag -4.345 -0.832 2.359", "Ag 2.893 3.347 -2.359", "Ag -2.893 -3.347 2.359", "Ag 4.345 0.832 -2.359", "Ag -1.452 -4.179 -2.359"]}, "run_times": ["r²SCAN relaxation of the perfect crystal, in VASP (1 atoms): 360 s on 16 vCPUs (AMD EPYC).", "r²SCAN relaxation of a fault, with single points of it and of the perfect crystal, in VASP (11 atoms): 1,872 s on 32 vCPUs (AMD EPYC).", "a search of a guest's sites and forms on the learned potential PET-MAD (132 atoms): 57 s on 16 vCPUs (AMD EPYC).", "r²SCAN runs of the wide cell without a guest, in VASP, 2 runs (132 atoms): 3,163 to 11,358 s each on 32 vCPUs (AMD EPYC, Intel Xeon).", "r²SCAN relaxation and single point of a guest at one site, in VASP, 5 runs (132 atoms): 6,233 to 7,327 s each on 32 vCPUs (AMD EPYC, Intel Xeon).", "PBEsol search for the perfect crystal's volume, in VASP (1 atoms): 79 s on 16 vCPUs (AMD EPYC).", "PBEsol single points on r²SCAN's structures, in VASP, 3 runs (132 atoms): 1,862 to 3,362 s each on 32 vCPUs (AMD EPYC).", "RPBE search for the perfect crystal's volume, in VASP (1 atoms): 108 s on 16 vCPUs (AMD EPYC).", "RPBE single points on r²SCAN's structures, in VASP, 3 runs (132 atoms): 3,480 to 3,992 s each on 32 vCPUs (AMD EPYC)."]}